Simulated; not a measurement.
{"film": "organosilicate glass (SiCOH) with one methyl group to each Si", "gas": "HCl", "bond": "Si–O", "reaction": "Si–O + HCl → Si–Cl + H–O", "method": "Plane-wave PAW DFT in VASP 6.6.1, at Γ, in fixed periodic cells with one molecule and no spin. The learned potential PET-MAD, with D3(BJ), proposed paths from each bond's roomiest sides, chose the bonds that DFT repeats, and chose the optimiser's steps. r²SCAN+rVV10 converged every minimum and saddle on its own forces at 400 eV, and relaxed down both sides of each saddle. Vibrations, and the energies that an outcome or a doubt quotes, are also at those settings. The other energies are single points at those structures, at 600 eV and with harder PAW datasets for most non-metals, in r²SCAN+rVV10, r²SCAN, rev-vdW-DF2 and PBE0-D3(BJ), of which the last three may prefer other structures. The top and the products were also tried as a triplet and with opposed spins, in r²SCAN+rVV10.", "cells": "The film is modelled by 5 periodic cells, with no surface, which were chosen from 12 for a low energy and a wide gap. Each was built from chosen groups, with no dangling bond, by Wooten, Winer and Weaire's bond switching on our own rough springs, at a chosen 1.3 g/cm³, so its chemistry is assumed, and a deposited film has more defects. The learned potential PET-MAD-S 1.6 then relaxed each, with or without a brief anneal, and kept whichever of 70 or more local disturbances lowered it, and r²SCAN+rVV10 relaxed it to zero stress. This record uses 3 of them, with their atoms relaxed again in VASP.", "atoms_in_a_cell": {"Si": 22, "C": 22, "O": 33, "H": 66}, "check_against_measurements": "These reactions missed our check against the literature, which is thin, and covers only H₂O and H₂ at Si–O, Ge–O, Si–Si and Si–N. With zero-point energies, r²SCAN+rVV10's lowest energies of reaction were 0.5 to 1.6 eV under four measured enthalpies, in silica, a sodium silicate and amorphous silicon, with one sign right. That mean error of 1.1 eV, or 530% of their size, misses both our first mark of 35% and the looser 0.3 eV that replaced it. Looking afterwards, we found each measured value between our lowest and typical ones, so these quickly made cells' most strained bonds are probably weaker than those that such measurements see. Only two of three measured orders were right, as H₂ came out harder to free from silicon than from its nitride. Two barriers met their mark of 25% on average, which says little: H₂'s release from silicon was 36% too high, and SiO₂'s typical barrier for H₂O matched a value that a model only extrapolates from the growth of cracks.", "known_errors": "In 14 such reactions of small molecules, all four functionals put the top too low against CCSD(T), by 0.16 to 0.23 eV on average (12 to 18%). So their agreement doesn't bound the error, and a rate may be 10³ to 10⁴ times too high at 25 °C, though tunnelling would raise the true one. Their energies of reaction were 0.03 to 0.05 eV off (4 to 8%). At 26 bonds in films, none of them a sulphide or selenide, our second DFT code agreed in r²SCAN+rVV10 to about 0.01 eV (1 to 2%). So did a 2×2×2 mesh, but for In₂O₃ and silicon's Si–Si, where it was 0.05 to 0.08 eV higher (3 to 13%). The search can miss the molecule's lowest pose near a bond, which leaves a barrier too low. The rest is by the learned potential. In a cell twice as wide, tops moved by 0.05 eV on average (3%) and products by 0.08 eV (13%), mostly down. The choice of random bonds leaves a typical value unsure by about 0.2 eV (11% of a top, and 27% of an energy of reaction), and a lowest value depends on these cells' few most strained bonds. In eight cases of silicon's compounds with no metal, a search with twice the effort moved no lowest or median top or energy of reaction by over 0.07 eV (7% of their mean size).", "definitions": "The molecule H–Y splits across one of the film's bonds M–X, to give M–Y and X–H. Here M is Si, X is O, and Y is the molecule's Cl. Energies over the free gas include the strain of making room in a cell of fixed volume, which a surface would spare, and which can outweigh the bonds' own energies in a dense film or for a large molecule. The molecule reacts alone, inside the film. A second molecule, a surface, a charge or a radical can lower the barrier greatly. Other reactions, as where H goes to an atom that isn't bonded to M, weren't searched, and may be easier or end lower. These products too may lie lower once they have moved further apart. The top is the path's highest saddle, and the barrier counts from the lowest minimum found before it, which is usually the intact molecule near the bond or bound to M. Its way through the film to that minimum isn't included, and may be the slower step. The potential also proposed other forms of the molecule and of the products near the path's two ends, and the ways between those and the path weren't followed. The energy of reaction is that of the products' lowest form found. Where the film relaxed lower once the gas was taken away, energies count from that. Rates are for one bond, by harmonic transition-state theory, with no tunnelling or back reaction. Only the molecule, M, X and X's own H vibrate, none more softly than 60 cm⁻¹. A prefactor goes with the barrier as given, and so holds the zero-point term. The rate at 1 bar is the rate once there times the chance that a molecule is there, in equilibrium with an ideal gas, and free energies have each gas at 1 bar. The film needn't last at these temperatures.", "search": "The cells have 198 such bonds. The potential searched 24 at random, and 24 more whose tops or products were their cell's lowest in a quicker look at the rest. At the random ones it found a saddle at 24. Those counts aren't DFT's.", "summary_eV": {"the lowest top over the free gas": {"r²SCAN+rVV10": 0.81, "r²SCAN": 1.04, "rev-vdW-DF2": 0.75, "PBE0-D3(BJ)": 0.81}, "the barrier at the bond with the lowest top": {"r²SCAN+rVV10": 1.3, "r²SCAN": 1.32, "rev-vdW-DF2": 1.24, "PBE0-D3(BJ)": 1.3}, "the lowest energy of reaction": {"r²SCAN+rVV10": -0.32, "r²SCAN": -0.12, "rev-vdW-DF2": -0.32, "PBE0-D3(BJ)": -0.33}, "a typical top over the free gas": {"r²SCAN+rVV10": 1.25, "r²SCAN": 1.51, "rev-vdW-DF2": 1.21, "PBE0-D3(BJ)": 1.29, "note": "It's over 3 bonds."}, "a typical barrier": {"r²SCAN+rVV10": 1.6, "r²SCAN": 1.63, "rev-vdW-DF2": 1.54, "PBE0-D3(BJ)": 1.62, "note": "It's over 3 bonds."}, "a typical energy of reaction": {"r²SCAN+rVV10": 0.27, "r²SCAN": 0.51, "rev-vdW-DF2": 0.28, "PBE0-D3(BJ)": 0.27, "note": "It's over 3 bonds."}}, "methods_agree_on": {"the sign of the lowest energy of reaction": true, "the sign of a typical energy of reaction": true, "the order of the bonds' tops": true, "the order of their energies of reaction": true}, "bonds": [{"cell": 3, "atoms_M_and_X": [4, 51], "chosen_for": "being typical", "outcome": "The path has one saddle. With the rest of the film held, the reacting atoms have no unstable vibration at the top, so their softest stands in for it, and any rate is rougher. The products' lowest form is 0.12 eV under the path's own end.", "over_the_free_gas_and_the_bare_film_eV": {"before the top": {"r²SCAN+rVV10": -0.49, "r²SCAN": -0.28, "rev-vdW-DF2": -0.49, "PBE0-D3(BJ)": -0.48}, "top": {"r²SCAN+rVV10": 1.27, "r²SCAN": 1.54, "rev-vdW-DF2": 1.22, "PBE0-D3(BJ)": 1.3}, "products": {"r²SCAN+rVV10": 0.42, "r²SCAN": 0.69, "rev-vdW-DF2": 0.43, "PBE0-D3(BJ)": 0.44}}, "barrier_eV": {"r²SCAN+rVV10": 1.76, "r²SCAN": 1.82, "rev-vdW-DF2": 1.72, "PBE0-D3(BJ)": 1.78}, "r²SCAN+rVV10": {"zero-point_energies_to_add_eV": {"before the top": 0.05, "top": 0.12, "products": 0.14}, "bare_film": {"M's_neighbours_Å": "O 1.61, O 1.64, O 1.64, C 1.84", "X's_neighbours_Å": "Si 1.61, Si 1.64", "angles_at_X_from_M_degrees": [149], "distances_Å": {"M–X": 1.61}, "Bader_charges": {"M": 3.15, "X": -1.65}, "gap_at_Γ_eV": {"r²SCAN+rVV10": 5.89, "PBE0-D3(BJ)": 7.6}}, "before the top": {"distances_Å": {"M–X": 1.6, "M–Y": 4.2, "Y–H": 1.31, "X–H": 3.57}, "Bader_charges": {"M": 3.15, "X": -1.65, "Y": -0.42, "H": 0.39}, "Y's_neighbours_Å": "H 1.31", "gap_at_Γ_eV": {"r²SCAN+rVV10": 5.98, "PBE0-D3(BJ)": 7.74}}, "top": {"distances_Å": {"M–X": 1.97, "M–Y": 2.25, "Y–H": 2.13, "X–H": 0.98}, "Bader_charges": {"M": 3.05, "X": -1.51, "Y": -0.75, "H": 0.65}, "gap_at_Γ_eV": {"r²SCAN+rVV10": 5.76, "PBE0-D3(BJ)": 7.56}}, "products": {"distances_Å": {"M–X": 3.37, "M–Y": 2.05, "Y–H": 3.2, "X–H": 0.97}, "Bader_charges": {"M": 3.05, "X": -1.47, "Y": -0.77, "H": 0.64}, "Y's_neighbours_Å": "Si 2.05", "gap_at_Γ_eV": {"r²SCAN+rVV10": 5.8, "PBE0-D3(BJ)": 7.54}}, "atoms_about_M_at_the_top_Å": "Si(M) 0.00 0.00 0.00; O 1.04 0.99 -0.87; O -1.06 -0.32 -1.28; C -0.90 0.99 1.27; O(X) -0.64 -1.76 0.61; Cl(Y) 1.80 -0.79 1.09; H(H) 0.09 -2.05 1.20; H -0.68 2.05 1.13; H -1.98 0.84 1.16; H -0.61 0.71 2.29; Si -1.13 0.56 -2.64; Si 1.69 0.70 -2.34; Si -1.84 -2.97 0.41; H 0.79 -2.50 2.96; C -2.07 -3.36 -1.37; C -3.37 -2.46 1.30; H -0.83 -2.33 3.68; O -1.15 -4.24 1.17; C 0.00 -3.03 3.51; Si -0.54 -4.57 2.65", "rates": {"25 °C": {"log10_prefactor_per_s": 10.6, "log10_rate_once_there_per_s": -19.2, "log10_rate_at_1_bar_per_s": -19.3, "its_range_over_the_methods": [-23.0, -18.5], "free_energy_of_reaction_eV": 0.98}, "400 °C": {"log10_prefactor_per_s": 11.2, "log10_rate_once_there_per_s": -2.0, "log10_rate_at_1_bar_per_s": -5.4, "its_range_over_the_methods": [-7.4, -5.0], "free_energy_of_reaction_eV": 1.54}, "900 °C": {"log10_prefactor_per_s": 11.4, "log10_rate_once_there_per_s": 3.8, "log10_rate_at_1_bar_per_s": -0.8, "its_range_over_the_methods": [-2.0, -0.6], "free_energy_of_reaction_eV": 2.25}}}}, {"cell": 3, "atoms_M_and_X": [4, 60], "chosen_for": "a low top", "outcome": "The path has one saddle. With the rest of the film held, the reacting atoms have no unstable vibration at the top, so their softest stands in for it, and any rate is rougher. The products' lowest form is 0.06 eV under the path's own end.", "over_the_free_gas_and_the_bare_film_eV": {"before the top": {"r²SCAN+rVV10": -0.49, "r²SCAN": -0.28, "rev-vdW-DF2": -0.49, "PBE0-D3(BJ)": -0.48}, "top": {"r²SCAN+rVV10": 0.92, "r²SCAN": 1.17, "rev-vdW-DF2": 0.86, "PBE0-D3(BJ)": 0.94}, "products": {"r²SCAN+rVV10": 0.11, "r²SCAN": 0.35, "rev-vdW-DF2": 0.15, "PBE0-D3(BJ)": 0.1}}, "barrier_eV": {"r²SCAN+rVV10": 1.41, "r²SCAN": 1.44, "rev-vdW-DF2": 1.36, "PBE0-D3(BJ)": 1.42}, "r²SCAN+rVV10": {"zero-point_energies_to_add_eV": {"before the top": 0.05, "top": 0.12, "products": 0.12}, "bare_film": {"M's_neighbours_Å": "O 1.61, O 1.64, O 1.64, C 1.84", "X's_neighbours_Å": "Si 1.64, Si 1.64", "angles_at_X_from_M_degrees": [127], "distances_Å": {"M–X": 1.64}, "Bader_charges": {"M": 3.15, "X": -1.64}, "gap_at_Γ_eV": {"r²SCAN+rVV10": 5.89, "PBE0-D3(BJ)": 7.6}}, "before the top": {"distances_Å": {"M–X": 1.66, "M–Y": 4.19, "Y–H": 1.31, "X–H": 1.79}, "Bader_charges": {"M": 3.15, "X": -1.63, "Y": -0.41, "H": 0.38}, "Y's_neighbours_Å": "H 1.31", "gap_at_Γ_eV": {"r²SCAN+rVV10": 5.97, "PBE0-D3(BJ)": 7.74}}, "top": {"distances_Å": {"M–X": 2.02, "M–Y": 2.34, "Y–H": 2.18, "X–H": 0.98}, "Bader_charges": {"M": 3.04, "X": -1.49, "Y": -0.75, "H": 0.65}, "gap_at_Γ_eV": {"r²SCAN+rVV10": 5.7, "PBE0-D3(BJ)": 7.4}}, "products": {"distances_Å": {"M–X": 3.76, "M–Y": 2.08, "Y–H": 2.4, "X–H": 0.97}, "Bader_charges": {"M": 3.07, "X": -1.46, "Y": -0.78, "H": 0.64}, "Y's_neighbours_Å": "Si 2.08", "gap_at_Γ_eV": {"r²SCAN+rVV10": 5.96, "PBE0-D3(BJ)": 7.7}}, "atoms_about_M_at_the_top_Å": "Si(M) 0.00 0.00 0.00; O -0.62 -1.41 0.48; O -0.63 0.33 -1.51; C -0.74 1.45 0.90; O(X) 1.54 -0.77 -1.06; Cl(Y) 1.83 0.16 1.44; H(H) 2.13 -1.06 -0.34; H -1.79 1.56 0.61; H -0.22 2.37 0.63; H -0.66 1.32 1.98; Si 2.37 0.16 -2.24; H 1.15 -2.02 2.45; O 1.22 0.43 -3.35; H -0.12 -2.91 -2.19; C 2.98 1.71 -1.49; H 1.70 2.76 2.51; O 3.53 -0.82 -2.80", "rates": {"25 °C": {"log10_prefactor_per_s": 10.6, "log10_rate_once_there_per_s": -13.2, "log10_rate_at_1_bar_per_s": -13.3, "its_range_over_the_methods": [-16.5, -12.4], "free_energy_of_reaction_eV": 0.66}, "400 °C": {"log10_prefactor_per_s": 11.2, "log10_rate_once_there_per_s": 0.7, "log10_rate_at_1_bar_per_s": -2.6, "its_range_over_the_methods": [-4.5, -2.2], "free_energy_of_reaction_eV": 1.2}, "900 °C": {"log10_prefactor_per_s": 11.4, "log10_rate_once_there_per_s": 5.4, "log10_rate_at_1_bar_per_s": 0.8, "its_range_over_the_methods": [-0.2, 1.1], "free_energy_of_reaction_eV": 1.88}}}}, {"cell": 3, "atoms_M_and_X": [7, 62], "chosen_for": "being typical", "outcome": "The path has one saddle. The barrier counts from another minimum of the molecule's, which lies 0.14 eV under the path's start. With the rest of the film held, the reacting atoms have no unstable vibration at the top, so their softest stands in for it, and any rate is rougher. The products' lowest form is 0.09 eV under the path's own end.", "over_the_free_gas_and_the_bare_film_eV": {"before the top": {"r²SCAN+rVV10": -0.49, "r²SCAN": -0.28, "rev-vdW-DF2": -0.5, "PBE0-D3(BJ)": -0.48}, "top": {"r²SCAN+rVV10": 1.28, "r²SCAN": 1.52, "rev-vdW-DF2": 1.21, "PBE0-D3(BJ)": 1.33}, "products": {"r²SCAN+rVV10": 0.08, "r²SCAN": 0.29, "rev-vdW-DF2": 0.1, "PBE0-D3(BJ)": 0.04}}, "barrier_eV": {"r²SCAN+rVV10": 1.77, "r²SCAN": 1.8, "rev-vdW-DF2": 1.71, "PBE0-D3(BJ)": 1.82}, "r²SCAN+rVV10": {"zero-point_energies_to_add_eV": {"before the top": 0.05, "top": 0.11, "products": 0.13}, "bare_film": {"M's_neighbours_Å": "O 1.62, O 1.63, O 1.63, C 1.84", "X's_neighbours_Å": "Si 1.63, Si 1.63", "angles_at_X_from_M_degrees": [145], "distances_Å": {"M–X": 1.63}, "Bader_charges": {"M": 3.16, "X": -1.64}, "gap_at_Γ_eV": {"r²SCAN+rVV10": 5.89, "PBE0-D3(BJ)": 7.6}}, "before the top": {"distances_Å": {"M–X": 1.63, "M–Y": 5.28, "Y–H": 1.31, "X–H": 6.1}, "Bader_charges": {"M": 3.16, "X": -1.64, "Y": -0.42, "H": 0.39}, "Y's_neighbours_Å": "H 1.31", "gap_at_Γ_eV": {"r²SCAN+rVV10": 5.98, "PBE0-D3(BJ)": 7.75}}, "top": {"distances_Å": {"M–X": 2.02, "M–Y": 2.41, "Y–H": 1.93, "X–H": 1.0}, "Bader_charges": {"M": 3.03, "X": -1.51, "Y": -0.73, "H": 0.65}, "gap_at_Γ_eV": {"r²SCAN+rVV10": 5.65, "PBE0-D3(BJ)": 7.33}}, "products": {"distances_Å": {"M–X": 3.58, "M–Y": 2.05, "Y–H": 3.06, "X–H": 0.97}, "Bader_charges": {"M": 3.06, "X": -1.48, "Y": -0.77, "H": 0.65}, "Y's_neighbours_Å": "Si 2.05", "gap_at_Γ_eV": {"r²SCAN+rVV10": 6.03, "PBE0-D3(BJ)": 7.78}}, "atoms_about_M_at_the_top_Å": "Si(M) 0.00 0.00 0.00; O -0.09 -1.60 0.10; O 0.78 0.55 1.35; C 1.20 0.56 -1.32; O(X) -1.72 0.39 0.98; H(H) -2.18 0.70 0.15; Cl(Y) -1.67 0.38 -1.69; H 2.22 0.33 -1.01; H 1.12 1.64 -1.46; H 0.98 0.09 -2.27; Si -2.92 -0.39 1.90; H -2.50 -2.19 -1.36; H -2.13 2.94 -0.39; O -2.99 -1.93 1.41; H -0.61 1.45 -3.93; O -2.47 -0.35 3.45; C -3.08 3.37 -0.72; H -3.65 2.58 -1.22; C -4.48 0.53 1.56; H -4.75 0.47 0.50; H -4.40 1.58 1.83", "rates": {"25 °C": {"log10_prefactor_per_s": 10.9, "log10_rate_once_there_per_s": -19.0, "log10_rate_at_1_bar_per_s": -19.0, "its_range_over_the_methods": [-22.3, -18.0], "free_energy_of_reaction_eV": 0.64}, "400 °C": {"log10_prefactor_per_s": 11.4, "log10_rate_once_there_per_s": -1.9, "log10_rate_at_1_bar_per_s": -5.2, "its_range_over_the_methods": [-7.1, -4.7], "free_energy_of_reaction_eV": 1.19}, "900 °C": {"log10_prefactor_per_s": 11.5, "log10_rate_once_there_per_s": 3.9, "log10_rate_at_1_bar_per_s": -0.7, "its_range_over_the_methods": [-1.7, -0.4], "free_energy_of_reaction_eV": 1.89}}}}, {"cell": 3, "atoms_M_and_X": [19, 58], "chosen_for": "being typical", "outcome": "The path has one saddle. The barrier counts from another minimum of the molecule's, which lies 0.32 eV under the path's start. With the rest of the film held, the reacting atoms have no unstable vibration at the top, so their softest stands in for it, and any rate is rougher.", "over_the_free_gas_and_the_bare_film_eV": {"before the top": {"r²SCAN+rVV10": -0.05, "r²SCAN": 0.21, "rev-vdW-DF2": -0.01, "PBE0-D3(BJ)": -0.01}, "top": {"r²SCAN+rVV10": 1.21, "r²SCAN": 1.48, "rev-vdW-DF2": 1.2, "PBE0-D3(BJ)": 1.25}, "products": {"r²SCAN+rVV10": 0.31, "r²SCAN": 0.56, "rev-vdW-DF2": 0.31, "PBE0-D3(BJ)": 0.34}}, "barrier_eV": {"r²SCAN+rVV10": 1.26, "r²SCAN": 1.27, "rev-vdW-DF2": 1.21, "PBE0-D3(BJ)": 1.26}, "r²SCAN+rVV10": {"zero-point_energies_to_add_eV": {"before the top": 0.06, "top": 0.11, "products": 0.13}, "bare_film": {"M's_neighbours_Å": "O 1.62, O 1.63, O 1.63, C 1.84", "X's_neighbours_Å": "Si 1.63, Si 1.63", "angles_at_X_from_M_degrees": [133], "distances_Å": {"M–X": 1.63}, "Bader_charges": {"M": 3.15, "X": -1.64}, "gap_at_Γ_eV": {"r²SCAN+rVV10": 5.89, "PBE0-D3(BJ)": 7.6}}, "before the top": {"distances_Å": {"M–X": 1.65, "M–Y": 3.8, "Y–H": 1.3, "X–H": 1.85}, "Bader_charges": {"M": 3.15, "X": -1.63, "Y": -0.38, "H": 0.36}, "Y's_neighbours_Å": "H 1.30", "gap_at_Γ_eV": {"r²SCAN+rVV10": 5.89, "PBE0-D3(BJ)": 7.63}}, "top": {"distances_Å": {"M–X": 1.87, "M–Y": 2.48, "Y–H": 1.93, "X–H": 1.01}, "Bader_charges": {"M": 3.05, "X": -1.53, "Y": -0.73, "H": 0.66}, "gap_at_Γ_eV": {"r²SCAN+rVV10": 5.47, "PBE0-D3(BJ)": 7.1}}, "products": {"distances_Å": {"M–X": 3.33, "M–Y": 2.04, "Y–H": 3.25, "X–H": 0.97}, "Bader_charges": {"M": 3.07, "X": -1.47, "Y": -0.77, "H": 0.64}, "Y's_neighbours_Å": "Si 2.04", "gap_at_Γ_eV": {"r²SCAN+rVV10": 5.87, "PBE0-D3(BJ)": 7.59}}, "atoms_about_M_at_the_top_Å": "Si(M) 0.00 0.00 0.00; O 0.09 1.47 -0.66; O 0.05 0.22 1.63; C 1.52 -1.04 -0.24; O(X) -1.86 -0.10 0.13; H(H) -2.05 -0.42 -0.81; H 1.90 -0.92 -1.26; H 1.28 -2.10 -0.11; H 2.30 -0.77 0.48; Cl(Y) -0.77 -1.26 -1.99; Si -2.92 -0.86 1.24; O -2.48 -2.40 1.18; C -2.80 -0.17 2.92; H -0.70 -0.64 -4.35; O -4.38 -0.66 0.56; H -3.96 0.23 -2.14; H -3.04 -0.55 -3.43; C -3.68 0.30 -3.20; H -1.71 -3.33 -3.18", "rates": {"25 °C": {"log10_prefactor_per_s": 11.2, "log10_rate_once_there_per_s": -10.1, "log10_rate_at_1_bar_per_s": -17.1, "its_range_over_the_methods": [-21.6, -16.8], "free_energy_of_reaction_eV": 0.87}, "400 °C": {"log10_prefactor_per_s": 11.7, "log10_rate_once_there_per_s": 2.2, "log10_rate_at_1_bar_per_s": -4.8, "its_range_over_the_methods": [-6.8, -4.7], "free_energy_of_reaction_eV": 1.43}, "900 °C": {"log10_prefactor_per_s": 11.8, "log10_rate_once_there_per_s": 6.4, "log10_rate_at_1_bar_per_s": -0.5, "its_range_over_the_methods": [-1.6, -0.4], "free_energy_of_reaction_eV": 2.14}}}}, {"cell": 3, "atoms_M_and_X": [22, 48], "chosen_for": "low products", "outcome": "The path has one saddle. The barrier counts from another minimum of the molecule's, which lies 0.04 eV under the path's start. With the rest of the film held, the reacting atoms have no unstable vibration at the top, so their softest stands in for it, and any rate is rougher.", "over_the_free_gas_and_the_bare_film_eV": {"before the top": {"r²SCAN+rVV10": -0.24, "r²SCAN": 0.01, "rev-vdW-DF2": -0.17, "PBE0-D3(BJ)": -0.19}, "top": {"r²SCAN+rVV10": 1.03, "r²SCAN": 1.28, "rev-vdW-DF2": 1.0, "PBE0-D3(BJ)": 1.08}, "products": {"r²SCAN+rVV10": -0.32, "r²SCAN": -0.12, "rev-vdW-DF2": -0.32, "PBE0-D3(BJ)": -0.33}}, "barrier_eV": {"r²SCAN+rVV10": 1.27, "r²SCAN": 1.27, "rev-vdW-DF2": 1.16, "PBE0-D3(BJ)": 1.27}, "r²SCAN+rVV10": {"zero-point_energies_to_add_eV": {"before the top": 0.06, "top": 0.11, "products": 0.13}, "bare_film": {"M's_neighbours_Å": "O 1.62, O 1.64, O 1.65, C 1.84", "X's_neighbours_Å": "Si 1.63, Si 1.65", "angles_at_X_from_M_degrees": [128], "distances_Å": {"M–X": 1.65}, "Bader_charges": {"M": 3.14, "X": -1.64}, "gap_at_Γ_eV": {"r²SCAN+rVV10": 5.89, "PBE0-D3(BJ)": 7.6}}, "before the top": {"distances_Å": {"M–X": 1.65, "M–Y": 4.25, "Y–H": 1.29, "X–H": 4.86}, "Bader_charges": {"M": 3.14, "X": -1.64, "Y": -0.36, "H": 0.35}, "Y's_neighbours_Å": "H 1.29", "gap_at_Γ_eV": {"r²SCAN+rVV10": 5.93, "PBE0-D3(BJ)": 7.66}}, "top": {"distances_Å": {"M–X": 2.13, "M–Y": 2.3, "Y–H": 2.03, "X–H": 0.99}, "Bader_charges": {"M": 3.02, "X": -1.5, "Y": -0.74, "H": 0.65}, "gap_at_Γ_eV": {"r²SCAN+rVV10": 5.66, "PBE0-D3(BJ)": 7.36}}, "products": {"distances_Å": {"M–X": 3.81, "M–Y": 2.08, "Y–H": 2.46, "X–H": 0.97}, "Bader_charges": {"M": 3.07, "X": -1.46, "Y": -0.77, "H": 0.64}, "Y's_neighbours_Å": "Si 2.08", "gap_at_Γ_eV": {"r²SCAN+rVV10": 5.94, "PBE0-D3(BJ)": 7.7}}, "atoms_about_M_at_the_top_Å": "Si(M) 0.00 0.00 0.00; O 0.99 -1.18 -0.53; O -1.24 -0.83 0.73; C 0.59 0.99 1.47; O(X) -1.44 0.16 -1.56; Cl(Y) 0.79 1.61 -1.43; H(H) -0.90 0.74 -2.14; H 0.48 0.39 2.38; H -0.01 1.90 1.58; H 1.63 1.30 1.34; Si -3.08 0.55 -1.47; O -3.60 -0.17 -0.14; H -1.76 -2.22 -2.75; O -3.18 2.15 -1.38; H 0.02 -0.94 -4.01; H 0.92 0.57 -4.28; H -1.09 2.78 -3.40; O -3.80 -0.01 -2.78", "rates": {"25 °C": {"log10_prefactor_per_s": 11.0, "log10_rate_once_there_per_s": -10.5, "log10_rate_at_1_bar_per_s": -14.2, "its_range_over_the_methods": [-18.4, -13.6], "free_energy_of_reaction_eV": 0.23}, "400 °C": {"log10_prefactor_per_s": 11.5, "log10_rate_once_there_per_s": 1.9, "log10_rate_at_1_bar_per_s": -3.5, "its_range_over_the_methods": [-5.3, -3.2], "free_energy_of_reaction_eV": 0.78}, "900 °C": {"log10_prefactor_per_s": 11.6, "log10_rate_once_there_per_s": 6.2, "log10_rate_at_1_bar_per_s": 0.3, "its_range_over_the_methods": [-0.8, 0.5], "free_energy_of_reaction_eV": 1.46}}}}, {"cell": 3, "atoms_M_and_X": [22, 60], "chosen_for": "a low top", "outcome": "The path has one saddle. With the rest of the film held, the reacting atoms have no unstable vibration at the top, so their softest stands in for it, and any rate is rougher.", "over_the_free_gas_and_the_bare_film_eV": {"before the top": {"r²SCAN+rVV10": -0.49, "r²SCAN": -0.28, "rev-vdW-DF2": -0.49, "PBE0-D3(BJ)": -0.48}, "top": {"r²SCAN+rVV10": 0.81, "r²SCAN": 1.04, "rev-vdW-DF2": 0.75, "PBE0-D3(BJ)": 0.81}, "products": {"r²SCAN+rVV10": -0.01, "r²SCAN": 0.24, "rev-vdW-DF2": 0.04, "PBE0-D3(BJ)": 0.01}}, "barrier_eV": {"r²SCAN+rVV10": 1.3, "r²SCAN": 1.32, "rev-vdW-DF2": 1.24, "PBE0-D3(BJ)": 1.3}, "r²SCAN+rVV10": {"zero-point_energies_to_add_eV": {"before the top": 0.05, "top": 0.11, "products": 0.13}, "bare_film": {"M's_neighbours_Å": "O 1.62, O 1.64, O 1.65, C 1.84", "X's_neighbours_Å": "Si 1.64, Si 1.64", "angles_at_X_from_M_degrees": [127], "distances_Å": {"M–X": 1.64}, "Bader_charges": {"M": 3.14, "X": -1.64}, "gap_at_Γ_eV": {"r²SCAN+rVV10": 5.89, "PBE0-D3(BJ)": 7.6}}, "before the top": {"distances_Å": {"M–X": 1.66, "M–Y": 3.78, "Y–H": 1.31, "X–H": 1.78}, "Bader_charges": {"M": 3.14, "X": -1.63, "Y": -0.41, "H": 0.38}, "Y's_neighbours_Å": "H 1.31", "gap_at_Γ_eV": {"r²SCAN+rVV10": 5.98, "PBE0-D3(BJ)": 7.74}}, "top": {"distances_Å": {"M–X": 2.1, "M–Y": 2.28, "Y–H": 2.11, "X–H": 0.98}, "Bader_charges": {"M": 3.04, "X": -1.51, "Y": -0.76, "H": 0.66}, "gap_at_Γ_eV": {"r²SCAN+rVV10": 5.91, "PBE0-D3(BJ)": 7.67}}, "products": {"distances_Å": {"M–X": 3.51, "M–Y": 2.09, "Y–H": 2.36, "X–H": 0.97}, "Bader_charges": {"M": 3.06, "X": -1.45, "Y": -0.78, "H": 0.62}, "Y's_neighbours_Å": "Si 2.09", "gap_at_Γ_eV": {"r²SCAN+rVV10": 5.81, "PBE0-D3(BJ)": 7.53}}, "atoms_about_M_at_the_top_Å": "Si(M) 0.00 0.00 0.00; O 1.08 -0.65 -1.06; O -1.29 -0.02 -1.05; C 0.33 1.76 0.44; O(X) -1.51 -0.43 1.40; Cl(Y) 1.06 -1.03 1.73; H 0.44 2.35 -0.48; H 1.24 1.87 1.03; H -0.50 2.21 1.00; H(H) -1.00 -0.83 2.13; Si -3.14 -0.06 1.62; O -3.61 0.37 0.13; H 0.46 -3.74 1.03; H 3.75 -1.50 0.77; H -0.72 -1.94 3.91; C -3.25 1.30 2.84; O -3.88 -1.39 2.13; C -1.42 -2.52 4.52", "rates": {"25 °C": {"log10_prefactor_per_s": 10.7, "log10_rate_once_there_per_s": -11.2, "log10_rate_at_1_bar_per_s": -11.3, "its_range_over_the_methods": [-14.3, -10.3], "free_energy_of_reaction_eV": 0.55}, "400 °C": {"log10_prefactor_per_s": 11.3, "log10_rate_once_there_per_s": 1.6, "log10_rate_at_1_bar_per_s": -1.8, "its_range_over_the_methods": [-3.5, -1.3], "free_energy_of_reaction_eV": 1.1}, "900 °C": {"log10_prefactor_per_s": 11.5, "log10_rate_once_there_per_s": 5.9, "log10_rate_at_1_bar_per_s": 1.3, "its_range_over_the_methods": [0.3, 1.6], "free_energy_of_reaction_eV": 1.79}}}}], "run_times": ["r²SCAN+rVV10 relaxation of the film alone, in VASP, 3 runs (143 atoms): 249 to 513 s each on 16 vCPUs (Intel Xeon).", "a search for the reaction's paths with the learned potential PET-MAD and D3(BJ), 3 runs (145 atoms): 6,677 to 8,260 s each on 8 vCPUs (AMD EPYC).", "r²SCAN+rVV10 search for the saddle and its two sides, in VASP, with the learned potential PET-MAD choosing the steps, 6 runs (145 atoms): 1,646 to 3,880 s each on 16 vCPUs (AMD EPYC, Intel Xeon).", "r²SCAN+rVV10 relaxation of the products, in VASP, with the learned potential PET-MAD choosing the steps, 6 runs (145 atoms): 200 to 697 s each on 16 vCPUs (AMD EPYC, Intel Xeon).", "single points in r²SCAN+rVV10, then rev-vdW-DF2, then r²SCAN, then PBE0-D3(BJ), in VASP, 20 runs (2 to 145 atoms): 176 to 1,609 s each on 16 vCPUs (AMD EPYC, Intel Xeon).", "r²SCAN+rVV10 vibrations of the reacting atoms, by finite differences, in VASP, 24 runs (143 to 145 atoms): 480 to 1,518 s each on 16 vCPUs (AMD EPYC, Intel Xeon).", "r²SCAN+rVV10 single points with no spin, opposed spins and as a triplet, in VASP, 12 runs (145 atoms): 454 to 1,202 s each on 16 vCPUs (AMD EPYC, Intel Xeon).", "r²SCAN+rVV10 relaxation of the film once the gas is taken out, in VASP, with the learned potential PET-MAD choosing the steps, 6 runs (143 atoms): 239 to 476 s each on 16 vCPUs (AMD EPYC, Intel Xeon).", "r²SCAN+rVV10 relaxation and vibrations of the free gas, in VASP (2 atoms): 303 s on 16 vCPUs (Intel Xeon)."]}